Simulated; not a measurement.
{"formula": "Ba2Pd4Sn3Ge", "space_group": "P-4m2", "property": "electric field gradients and quadrupole couplings", "method": {"name": "r²SCAN", "program": "our DFT code", "known_error": "In our tests on 74 crystals, 83 quadrupole couplings of various elements lay typically 10% from the measured ones, and within 25% four times in five, though small ones can be far off."}, "notes": ["The gradients are for atoms at rest. Vzz is the tensor's principal value of largest size. A coupling is the size of eQVzz/h, for the isotope's tabulated quadrupole moment Q (Stone, IAEA, INDC(NDS)-0833, 2021). A site's number counts its element's sites in the structure's order.", "Spin–orbit coupling is left out, which can move the gradients at and beside Sn. In our tests it moved some heavy elements' by next to nothing, and Bi's in Bi₂Se₃ by over half."], "caution": "Some of these results are doubtful; see the notes after them.", "structure": {"cell": {"a": 4.711, "c": 10.723}, "sites": [["Ba", "2g", 0, 0.5, 0.2546], ["Pd", "1a", 0, 0, 0], ["Pd", "1b", 0.5, 0.5, 0], ["Pd", "2g", 0, 0.5, 0.6198], ["Sn", "1c", 0.5, 0.5, 0.5], ["Sn", "2g", 0, 0.5, 0.8798], ["Ge", "1d", 0, 0, 0.5]], "relaxed_in": "r²SCAN", "starting_structure": "a calculated one from the Alexandria database"}, "values": {"sites": {"Ba": {"Vzz_1e21_V_per_m2": -0.72, "asymmetry": 0.74, "Vzz_axis": "at right angles to c", "isotope": "137Ba", "quadrupole_coupling_size_MHz": 4.13, "highest_NQR_line_MHz": 2.24}, "Pd1": {"Vzz_1e21_V_per_m2": 4.63, "asymmetry": 0.0, "isotope": "105Pd", "quadrupole_coupling_size_MHz": 73.9, "highest_NQR_line_MHz": 22.2}, "Pd2": {"Vzz_1e21_V_per_m2": 4.58, "asymmetry": 0.0, "isotope": "105Pd", "quadrupole_coupling_size_MHz": 73.1, "highest_NQR_line_MHz": 21.9}, "Pd3": {"Vzz_1e21_V_per_m2": -1.14, "asymmetry": 0.7, "isotope": "105Pd", "quadrupole_coupling_size_MHz": 18.2, "highest_NQR_line_MHz": 5.06}, "Sn1": {"Vzz_1e21_V_per_m2": -15.0, "asymmetry": 0.0}, "Sn2": {"Vzz_1e21_V_per_m2": -0.14, "asymmetry": 0.17}, "Ge": {"Vzz_1e21_V_per_m2": -9.06, "asymmetry": 0.0, "isotope": "73Ge", "quadrupole_coupling_size_MHz": 43.0, "highest_NQR_line_MHz": 7.16}}}, "ground_state": {"method": "r²SCAN", "program": "our DFT code", "energy_above_hull_meV_per_atom": 34, "magnetic_order": "none"}, "notes_on_the_results": {"notes": ["At Ba, a coarser mesh of k-points changes the gradient by 10%.", "The gradient at Pd1, Pd2 and Pd3 is what is left of large parts that cancel. In our repeats of gradients over 0.3 × 10²¹ V/m² that passed our other checks, our DFT code's and VASP's sizes differed by over a quarter at 3 of 36 sites of Pd and 12 of 55 of Pt.", "At Pd1, Pd2, Pd3, Sn1, Sn2 and Ge, a coarser mesh of k-points may change the gradient by up to a quarter, or by 0.04 × 10²¹ V/m² where it is small."]}, "run_times": {"this_property": ["Our DFT code, r²SCAN single point with electric field gradients (10 atoms, 1,620 k-points): 28 s on 16 vCPUs (AMD EPYC).", "Our DFT code, r²SCAN single point with electric field gradients (10 atoms, 768 k-points): 65 s on 4 vCPUs (AMD EPYC).", "Together these used 12 vCPU-minutes."]}}